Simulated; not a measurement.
{"formula": "ScVO2(SeO3)2", "space_group": "P2_1/c", "property": "infrared spectrum", "method": {"name": "r²SCAN, from the harmonic vibrations at Γ and the Born charges", "program": "dft", "known_error": "In our tests of r²SCAN on 200 measured infrared and Raman lines of 41 crystals, half of the frequencies were within 1.6% and nine in ten within 7%, soft ones worst, but no intensity was compared with a measurement."}, "notes": ["By symmetry, the optical modes are 36Ag + 36Bg, seen in Raman spectra alone; and 35Au + 34Bu, seen in infrared spectra alone.", "Only a few kinds of bond are examined in naming a mode's motion, so it may also stretch others.", "The lines are at their harmonic, transverse frequencies. Stability away from Γ wasn't calculated. Intensities are areas, averaged over directions and for a mole of the formula as it's written. A relative one has the largest as 100, and is null where symmetry forbids the line. Brackets give the direction of the field that is absorbed. Only the main shares of the kinetic energy are given.", "The remaining notes are on the crystal's structure and ground state.", "A real form can lie above another if it is made at high pressure or temperature. DFT can also misrank two forms, as r²SCAN puts rutile above anatase, and hcp Co above bcc.", "In our tests on thirteen oxides of pentavalent V, the gap in r²SCAN was from 13% narrower than the measured one to 30% wider, and more often wider."], "caution": "The crystal's structure or ground state is in some doubt; see the notes after the results.", "structure": {"cell": {"a": 6.621, "b": 15.919, "c": 6.683, "beta": 92.87}, "sites": [["Sc", "4e", 0.0584, 0.1983, 0.3555], ["V", "4e", 0.3314, 0.0166, 0.3152], ["Se", "4e", 0.0417, 0.1049, 0.851], ["Se", "4e", 0.4338, 0.684, 0.9731], ["O", "4e", 0.0247, 0.1766, 0.0361], ["O", "4e", 0.07, 0.1818, 0.6776], ["O", "4e", 0.1205, 0.0688, 0.3676], ["O", "4e", 0.2088, 0.5809, 0.6926], ["O", "4e", 0.2511, 0.6836, 0.1374], ["O", "4e", 0.37, 0.2177, 0.3828], ["O", "4e", 0.4242, 0.0618, 0.1301], ["O", "4e", 0.4956, 0.5723, 0.9694]], "relaxed_in": "r²SCAN", "starting_structure": "a measured one from the Crystallography Open Database"}, "values": {"infrared_active_lines": 69, "strongest_line_cm-1": 769, "its_intensity_km_per_mol": 1509, "total_intensity_km_per_mol": 9752, "highest_polar_longitudinal_frequency_cm-1": 1062, "lines": [{"frequency_cm-1": 39, "symmetry": "Ag", "relative_intensity": null, "raman_active": true, "kinetic_energy": "Se 57%, O 30%"}, {"frequency_cm-1": 47, "symmetry": "Au (∥ b)", "relative_intensity": 0, "raman_active": false, "kinetic_energy": "O 48%, Se 32%, V 17%"}, {"frequency_cm-1": 58, "symmetry": "Bg", "relative_intensity": null, "raman_active": true, "kinetic_energy": "O 54%, Se 38%"}, {"frequency_cm-1": 59, "symmetry": "Au (∥ b)", "relative_intensity": 0, "raman_active": false, "kinetic_energy": "O 43%, Se 27%, V 26%"}, {"frequency_cm-1": 63, "symmetry": "Ag", "relative_intensity": null, "raman_active": true, "kinetic_energy": "Se 47%, O 35%, Sc 15%"}, {"frequency_cm-1": 69, "symmetry": "Bg", "relative_intensity": null, "raman_active": true, "kinetic_energy": "Se 45%, O 36%"}, {"frequency_cm-1": 77, "symmetry": "Au (∥ b)", "relative_intensity": 0, "raman_active": false, "kinetic_energy": "O 48%, Se 43%"}, {"frequency_cm-1": 77, "symmetry": "Bu (⊥ b)", "relative_intensity": 0, "raman_active": false, "kinetic_energy": "O 49%, Se 32%"}, {"frequency_cm-1": 81, "symmetry": "Ag", "relative_intensity": null, "raman_active": true, "kinetic_energy": "Se 41%, O 38%, V 15%"}, {"frequency_cm-1": 84, "symmetry": "Bg", "relative_intensity": null, "raman_active": true, "kinetic_energy": "Se 50%, O 36%"}, {"frequency_cm-1": 87, "symmetry": "Bu (⊥ b)", "relative_intensity": 1, "raman_active": false, "kinetic_energy": "O 58%, Se 24%, V 17%"}, {"frequency_cm-1": 92, "symmetry": "Bu (⊥ b)", "relative_intensity": 0, "raman_active": false, "kinetic_energy": "Se 46%, O 38%"}, {"frequency_cm-1": 92, "symmetry": "Au (∥ b)", "relative_intensity": 0, "raman_active": false, "kinetic_energy": "O 49%, Se 40%"}, {"frequency_cm-1": 97, "symmetry": "Bg", "relative_intensity": null, "raman_active": true, "kinetic_energy": "Se 46%, O 45%"}, {"frequency_cm-1": 100, "symmetry": "Ag", "relative_intensity": null, "raman_active": true, "kinetic_energy": "O 73%, Se 16%"}, {"frequency_cm-1": 113, "symmetry": "Bu (⊥ b)", "relative_intensity": 0, "raman_active": false, "kinetic_energy": "O 60%, Se 31%"}, {"frequency_cm-1": 113, "symmetry": "Au (∥ b)", "relative_intensity": 0, "raman_active": false, "kinetic_energy": "O 57%, Se 33%"}, {"frequency_cm-1": 117, "symmetry": "Ag", "relative_intensity": null, "raman_active": true, "kinetic_energy": "O 48%, Se 36%"}, {"frequency_cm-1": 121, "symmetry": "Bu (⊥ b)", "relative_intensity": 0, "raman_active": false, "kinetic_energy": "O 71%, Se 16%"}, {"frequency_cm-1": 121, "symmetry": "Bg", "relative_intensity": null, "raman_active": true, "kinetic_energy": "O 61%, Se 19%"}, {"frequency_cm-1": 130, "symmetry": "Bg", "relative_intensity": null, "raman_active": true, "kinetic_energy": "O 54%, Se 30%, Sc 16%"}, {"frequency_cm-1": 131, "symmetry": "Au (∥ b)", "relative_intensity": 0, "raman_active": false, "kinetic_energy": "O 53%, Se 33%"}, {"frequency_cm-1": 134, "symmetry": "Ag", "relative_intensity": null, "raman_active": true, "kinetic_energy": "O 45%, Se 44%"}, {"frequency_cm-1": 134, "symmetry": "Bu (⊥ b)", "relative_intensity": 0, "raman_active": false, "kinetic_energy": "Se 45%, O 42%"}, {"frequency_cm-1": 135, "symmetry": "Ag", "relative_intensity": null, "raman_active": true, "kinetic_energy": "O 72%, Se 24%"}, {"frequency_cm-1": 138, "symmetry": "Bg", "relative_intensity": null, "raman_active": true, "kinetic_energy": "Se 51%, O 42%"}, {"frequency_cm-1": 140, "symmetry": "Au (∥ b)", "relative_intensity": 0, "raman_active": false, "kinetic_energy": "Se 53%, O 41%"}, {"frequency_cm-1": 144, "symmetry": "Bg", "relative_intensity": null, "raman_active": true, "kinetic_energy": "Se 57%, O 34%"}, {"frequency_cm-1": 155, "symmetry": "Ag", "relative_intensity": null, "raman_active": true, "kinetic_energy": "O 59%, Se 21%"}, {"frequency_cm-1": 157, "symmetry": "Ag", "relative_intensity": null, "raman_active": true, "kinetic_energy": "O 40%, V 23%, Sc 23%"}, {"frequency_cm-1": 159, "symmetry": "Au (∥ b)", "relative_intensity": 0, "raman_active": false, "kinetic_energy": "O 52%, Se 40%"}, {"frequency_cm-1": 160, "symmetry": "Bg", "relative_intensity": null, "raman_active": true, "kinetic_energy": "O 56%, V 26%, Se 17%"}, {"frequency_cm-1": 163, "symmetry": "Bu (⊥ b)", "relative_intensity": 0, "raman_active": false, "kinetic_energy": "O 55%, Se 23%"}, {"frequency_cm-1": 174, "symmetry": "Bu (⊥ b)", "relative_intensity": 1, "raman_active": false, "kinetic_energy": "O 66%, Se 25%"}, {"frequency_cm-1": 176, "symmetry": "Au (∥ b)", "relative_intensity": 0, "raman_active": false, "kinetic_energy": "O 54%, Se 28%"}, {"frequency_cm-1": 181, "symmetry": "Bg", "relative_intensity": null, "raman_active": true, "kinetic_energy": "O 62%, V 28%"}, {"frequency_cm-1": 182, "symmetry": "Ag", "relative_intensity": null, "raman_active": true, "kinetic_energy": "O 56%, Se 33%"}, {"frequency_cm-1": 188, "symmetry": "Au (∥ b)", "relative_intensity": 0, "raman_active": false, "kinetic_energy": "O 68%"}, {"frequency_cm-1": 192, "symmetry": "Ag", "relative_intensity": null, "raman_active": true, "kinetic_energy": "O 53%, Sc 20%"}, {"frequency_cm-1": 199, "symmetry": "Bu (⊥ b)", "relative_intensity": 4, "raman_active": false, "kinetic_energy": "Sc 43%, O 37%, Se 16%"}, {"frequency_cm-1": 201, "symmetry": "Bg", "relative_intensity": null, "raman_active": true, "kinetic_energy": "O 76%"}, {"frequency_cm-1": 207, "symmetry": "Au (∥ b)", "relative_intensity": 1, "raman_active": false, "kinetic_energy": "O 86%"}, {"frequency_cm-1": 211, "symmetry": "Bu (⊥ b)", "relative_intensity": 2, "raman_active": false, "kinetic_energy": "O 58%, Se 25%"}, {"frequency_cm-1": 213, "symmetry": "Ag", "relative_intensity": null, "raman_active": true, "kinetic_energy": "O 45%, Sc 26%, Se 16%"}, {"frequency_cm-1": 216, "symmetry": "Bg", "relative_intensity": null, "raman_active": true, "kinetic_energy": "O 75%"}, {"frequency_cm-1": 218, "symmetry": "Bu (⊥ b)", "relative_intensity": 3, "raman_active": false, "kinetic_energy": "O 56%, Sc 25%, Se 16%"}, {"frequency_cm-1": 222, "symmetry": "Bg", "relative_intensity": null, "raman_active": true, "kinetic_energy": "O 79%"}, {"frequency_cm-1": 222, "symmetry": "Ag", "relative_intensity": null, "raman_active": true, "kinetic_energy": "O 50%, Se 32%, Sc 16%"}, {"frequency_cm-1": 229, "symmetry": "Ag", "relative_intensity": null, "raman_active": true, "kinetic_energy": "O 71%"}, {"frequency_cm-1": 233, "symmetry": "Bu (⊥ b)", "relative_intensity": 2, "raman_active": false, "kinetic_energy": "O 44%, Sc 23%, Se 20%"}, {"frequency_cm-1": 240, "symmetry": "Au (∥ b)", "relative_intensity": 2, "raman_active": false, "kinetic_energy": "O 56%, Sc 28%"}, {"frequency_cm-1": 244, "symmetry": "Bu (⊥ b)", "relative_intensity": 1, "raman_active": false, "kinetic_energy": "O 82%"}, {"frequency_cm-1": 255, "symmetry": "Ag", "relative_intensity": null, "raman_active": true, "kinetic_energy": "O 67%, Sc 20%"}, {"frequency_cm-1": 256, "symmetry": "Au (∥ b)", "relative_intensity": 0, "raman_active": false, "kinetic_energy": "O 82%"}, {"frequency_cm-1": 256, "symmetry": "Bg", "relative_intensity": null, "raman_active": true, "kinetic_energy": "O 45%, Sc 28%, Se 21%"}, {"frequency_cm-1": 266, "symmetry": "Au (∥ b)", "relative_intensity": 0, "raman_active": false, "kinetic_energy": "O 71%, Sc 16%"}, {"frequency_cm-1": 270, "symmetry": "Bu (⊥ b)", "relative_intensity": 2, "raman_active": false, "kinetic_energy": "O 85%"}, {"frequency_cm-1": 271, "symmetry": "Au (∥ b)", "relative_intensity": 28, "raman_active": false, "kinetic_energy": "O 45%, Sc 41%"}, {"frequency_cm-1": 273, "symmetry": "Bg", "relative_intensity": null, "raman_active": true, "kinetic_energy": "O 86%"}, {"frequency_cm-1": 276, "symmetry": "Ag", "relative_intensity": null, "raman_active": true, "kinetic_energy": "O 82%"}, {"frequency_cm-1": 282, "symmetry": "Bg", "relative_intensity": null, "raman_active": true, "kinetic_energy": "O 61%, Sc 23%"}, {"frequency_cm-1": 282, "symmetry": "Au (∥ b)", "relative_intensity": 2, "raman_active": false, "kinetic_energy": "O 79%"}, {"frequency_cm-1": 287, "symmetry": "Bu (⊥ b)", "relative_intensity": 2, "raman_active": false, "kinetic_energy": "O 67%, Se 20%"}, {"frequency_cm-1": 289, "symmetry": "Bg", "relative_intensity": null, "raman_active": true, "kinetic_energy": "O 67%, Sc 19%"}, {"frequency_cm-1": 290, "symmetry": "Ag", "relative_intensity": null, "raman_active": true, "kinetic_energy": "O 61%, Sc 15%, Se 15%"}, {"frequency_cm-1": 302, "symmetry": "Ag", "relative_intensity": null, "raman_active": true, "kinetic_energy": "O 61%, Sc 23%"}, {"frequency_cm-1": 304, "symmetry": "Bg", "relative_intensity": null, "raman_active": true, "kinetic_energy": "O 48%, Sc 44%"}, {"frequency_cm-1": 305, "symmetry": "Au (∥ b)", "relative_intensity": 7, "raman_active": false, "kinetic_energy": "Sc 52%, O 40%"}, {"frequency_cm-1": 305, "symmetry": "Bu (⊥ b)", "relative_intensity": 14, "raman_active": false, "kinetic_energy": "O 58%, Sc 30%"}, {"frequency_cm-1": 315, "symmetry": "Ag", "relative_intensity": null, "raman_active": true, "kinetic_energy": "O 70%"}, {"frequency_cm-1": 328, "symmetry": "Bu (⊥ b)", "relative_intensity": 2, "raman_active": false, "kinetic_energy": "O 71%"}, {"frequency_cm-1": 329, "symmetry": "Ag", "relative_intensity": null, "raman_active": true, "kinetic_energy": "O 63%, Sc 25%"}, {"frequency_cm-1": 332, "symmetry": "Au (∥ b)", "relative_intensity": 1, "raman_active": false, "kinetic_energy": "O 56%, Sc 24%"}, {"frequency_cm-1": 332, "symmetry": "Bg", "relative_intensity": null, "raman_active": true, "kinetic_energy": "O 84%"}, {"frequency_cm-1": 339, "symmetry": "Bu (⊥ b)", "relative_intensity": 41, "raman_active": false, "kinetic_energy": "O 61%, Sc 30%"}, {"frequency_cm-1": 340, "symmetry": "Bg", "relative_intensity": null, "raman_active": true, "kinetic_energy": "O 39%, Sc 31%, Se 17%"}, {"frequency_cm-1": 355, "symmetry": "Au (∥ b)", "relative_intensity": 7, "raman_active": false, "kinetic_energy": "O 53%, Sc 24%"}, {"frequency_cm-1": 361, "symmetry": "Au (∥ b)", "relative_intensity": 5, "raman_active": false, "kinetic_energy": "O 74%, V 20%"}, {"frequency_cm-1": 362, "symmetry": "Ag", "relative_intensity": null, "raman_active": true, "kinetic_energy": "O 82%"}, {"frequency_cm-1": 365, "symmetry": "Bu (⊥ b)", "relative_intensity": 31, "raman_active": false, "kinetic_energy": "O 66%, V 23%"}, {"frequency_cm-1": 368, "symmetry": "Bg", "relative_intensity": null, "raman_active": true, "kinetic_energy": "O 67%, Sc 17%"}, {"frequency_cm-1": 370, "symmetry": "Au (∥ b)", "relative_intensity": 21, "raman_active": false, "kinetic_energy": "O 70%"}, {"frequency_cm-1": 376, "symmetry": "Ag", "relative_intensity": null, "raman_active": true, "kinetic_energy": "O 60%, Sc 29%"}, {"frequency_cm-1": 381, "symmetry": "Bu (⊥ b)", "relative_intensity": 12, "raman_active": false, "kinetic_energy": "O 70%, Sc 17%"}, {"frequency_cm-1": 389, "symmetry": "Bg", "relative_intensity": null, "raman_active": true, "kinetic_energy": "O 61%, Sc 17%"}, {"frequency_cm-1": 391, "symmetry": "Au (∥ b)", "relative_intensity": 2, "raman_active": false, "kinetic_energy": "O 65%, V 15%"}, {"frequency_cm-1": 396, "symmetry": "Bu (⊥ b)", "relative_intensity": 6, "raman_active": false, "kinetic_energy": "O 76%, V 17%"}, {"frequency_cm-1": 404, "symmetry": "Au (∥ b)", "relative_intensity": 5, "raman_active": false, "kinetic_energy": "O 85%"}, {"frequency_cm-1": 407, "symmetry": "Ag", "relative_intensity": null, "raman_active": true, "kinetic_energy": "O 48%, V 41%"}, {"frequency_cm-1": 409, "symmetry": "Bu (⊥ b)", "relative_intensity": 2, "raman_active": false, "kinetic_energy": "O 68%"}, {"frequency_cm-1": 417, "symmetry": "Bg", "relative_intensity": null, "raman_active": true, "kinetic_energy": "V 43%, O 40%"}, {"frequency_cm-1": 433, "symmetry": "Ag", "relative_intensity": null, "raman_active": true, "kinetic_energy": "O 78%, V 19%"}, {"frequency_cm-1": 439, "symmetry": "Bg", "relative_intensity": null, "raman_active": true, "kinetic_energy": "O 78%"}, {"frequency_cm-1": 451, "symmetry": "Bu (⊥ b)", "relative_intensity": 2, "raman_active": false, "kinetic_energy": "O 83%, Se 15%"}, {"frequency_cm-1": 451, "symmetry": "Ag", "relative_intensity": null, "raman_active": true, "kinetic_energy": "O 82%, Se 17%"}, {"frequency_cm-1": 459, "symmetry": "Bg", "relative_intensity": null, "raman_active": true, "kinetic_energy": "O 82%, Se 17%"}, {"frequency_cm-1": 459, "symmetry": "Au (∥ b)", "relative_intensity": 2, "raman_active": false, "kinetic_energy": "O 81%, Se 16%"}, {"frequency_cm-1": 481, "symmetry": "Au (∥ b)", "relative_intensity": 59, "raman_active": false, "kinetic_energy": "O 81%, Se 17%", "motion": "stretches Se–O"}, {"frequency_cm-1": 499, "symmetry": "Ag", "relative_intensity": null, "raman_active": true, "kinetic_energy": "O 79%"}, {"frequency_cm-1": 500, "symmetry": "Bu (⊥ b)", "relative_intensity": 3, "raman_active": false, "kinetic_energy": "O 84%"}, {"frequency_cm-1": 501, "symmetry": "Bu (⊥ b)", "relative_intensity": 2, "raman_active": false, "kinetic_energy": "O 78%"}, {"frequency_cm-1": 506, "symmetry": "Bg", "relative_intensity": null, "raman_active": true, "kinetic_energy": "O 75%"}, {"frequency_cm-1": 515, "symmetry": "Au (∥ b)", "relative_intensity": 15, "raman_active": false, "kinetic_energy": "O 74%"}, {"frequency_cm-1": 520, "symmetry": "Ag", "relative_intensity": null, "raman_active": true, "kinetic_energy": "O 80%, Se 16%"}, {"frequency_cm-1": 526, "symmetry": "Au (∥ b)", "relative_intensity": 2, "raman_active": false, "kinetic_energy": "O 83%"}, {"frequency_cm-1": 540, "symmetry": "Bg", "relative_intensity": null, "raman_active": true, "kinetic_energy": "O 87%"}, {"frequency_cm-1": 550, "symmetry": "Ag", "relative_intensity": null, "raman_active": true, "kinetic_energy": "O 96%"}, {"frequency_cm-1": 553, "symmetry": "Bg", "relative_intensity": null, "raman_active": true, "kinetic_energy": "O 94%"}, {"frequency_cm-1": 574, "symmetry": "Bu (⊥ b)", "relative_intensity": 13, "raman_active": false, "kinetic_energy": "O 82%"}, {"frequency_cm-1": 577, "symmetry": "Au (∥ b)", "relative_intensity": 0, "raman_active": false, "kinetic_energy": "O 83%"}, {"frequency_cm-1": 584, "symmetry": "Bu (⊥ b)", "relative_intensity": 34, "raman_active": false, "kinetic_energy": "O 81%"}, {"frequency_cm-1": 656, "symmetry": "Ag", "relative_intensity": null, "raman_active": true, "kinetic_energy": "O 92%", "motion": "stretches Se–O"}, {"frequency_cm-1": 657, "symmetry": "Bg", "relative_intensity": null, "raman_active": true, "kinetic_energy": "O 91%", "motion": "stretches Se–O"}, {"frequency_cm-1": 700, "symmetry": "Bu (⊥ b)", "relative_intensity": 67, "raman_active": false, "kinetic_energy": "O 83%, Se 17%", "motion": "stretches Se–O"}, {"frequency_cm-1": 700, "symmetry": "Ag", "relative_intensity": null, "raman_active": true, "kinetic_energy": "O 83%, Se 17%", "motion": "stretches Se–O"}, {"frequency_cm-1": 730, "symmetry": "Bg", "relative_intensity": null, "raman_active": true, "kinetic_energy": "O 83%", "motion": "stretches Se–O"}, {"frequency_cm-1": 739, "symmetry": "Ag", "relative_intensity": null, "raman_active": true, "kinetic_energy": "O 84%", "motion": "stretches Se–O"}, {"frequency_cm-1": 745, "symmetry": "Au (∥ b)", "relative_intensity": 37, "raman_active": false, "kinetic_energy": "O 86%", "motion": "stretches Se–O"}, {"frequency_cm-1": 754, "symmetry": "Au (∥ b)", "relative_intensity": 0, "raman_active": false, "kinetic_energy": "O 82%, Se 17%", "motion": "stretches Se–O"}, {"frequency_cm-1": 756, "symmetry": "Bg", "relative_intensity": null, "raman_active": true, "kinetic_energy": "O 82%, Se 17%", "motion": "stretches Se–O"}, {"frequency_cm-1": 764, "symmetry": "Bg", "relative_intensity": null, "raman_active": true, "kinetic_energy": "O 85%", "motion": "stretches Se–O"}, {"frequency_cm-1": 765, "symmetry": "Au (∥ b)", "relative_intensity": 1, "raman_active": false, "kinetic_energy": "O 86%", "motion": "stretches Se–O"}, {"frequency_cm-1": 769, "symmetry": "Bu (⊥ b)", "relative_intensity": 100, "raman_active": false, "kinetic_energy": "O 81%, Se 19%", "motion": "stretches Se–O"}, {"frequency_cm-1": 770, "symmetry": "Ag", "relative_intensity": null, "raman_active": true, "kinetic_energy": "O 80%, Se 19%", "motion": "stretches Se–O"}, {"frequency_cm-1": 791, "symmetry": "Bu (⊥ b)", "relative_intensity": 21, "raman_active": false, "kinetic_energy": "O 89%", "motion": "stretches Se–O"}, {"frequency_cm-1": 856, "symmetry": "Au (∥ b)", "relative_intensity": 3, "raman_active": false, "kinetic_energy": "O 84%", "motion": "stretches Se–O and V–O"}, {"frequency_cm-1": 864, "symmetry": "Bg", "relative_intensity": null, "raman_active": true, "kinetic_energy": "O 89%", "motion": "stretches Se–O"}, {"frequency_cm-1": 865, "symmetry": "Ag", "relative_intensity": null, "raman_active": true, "kinetic_energy": "O 86%", "motion": "stretches Se–O and V–O"}, {"frequency_cm-1": 869, "symmetry": "Au (∥ b)", "relative_intensity": 5, "raman_active": false, "kinetic_energy": "O 85%"}, {"frequency_cm-1": 870, "symmetry": "Bu (⊥ b)", "relative_intensity": 22, "raman_active": false, "kinetic_energy": "O 79%, V 19%", "motion": "stretches V–O"}, {"frequency_cm-1": 872, "symmetry": "Bg", "relative_intensity": null, "raman_active": true, "kinetic_energy": "O 86%", "motion": "stretches Se–O and V–O"}, {"frequency_cm-1": 877, "symmetry": "Bu (⊥ b)", "relative_intensity": 5, "raman_active": false, "kinetic_energy": "O 93%", "motion": "stretches Se–O"}, {"frequency_cm-1": 887, "symmetry": "Ag", "relative_intensity": null, "raman_active": true, "kinetic_energy": "O 91%", "motion": "stretches Se–O"}, {"frequency_cm-1": 901, "symmetry": "Au (∥ b)", "relative_intensity": 12, "raman_active": false, "kinetic_energy": "O 90%", "motion": "stretches Se–O"}, {"frequency_cm-1": 920, "symmetry": "Bu (⊥ b)", "relative_intensity": 5, "raman_active": false, "kinetic_energy": "O 87%", "motion": "stretches Se–O"}, {"frequency_cm-1": 923, "symmetry": "Bg", "relative_intensity": null, "raman_active": true, "kinetic_energy": "O 85%", "motion": "stretches Se–O and V–O"}, {"frequency_cm-1": 926, "symmetry": "Ag", "relative_intensity": null, "raman_active": true, "kinetic_energy": "O 85%", "motion": "stretches Se–O and V–O"}, {"frequency_cm-1": 1044, "symmetry": "Au (∥ b)", "relative_intensity": 5, "raman_active": false, "kinetic_energy": "O 75%, V 25%", "motion": "stretches V–O"}, {"frequency_cm-1": 1048, "symmetry": "Bu (⊥ b)", "relative_intensity": 15, "raman_active": false, "kinetic_energy": "O 75%, V 25%", "motion": "stretches V–O"}, {"frequency_cm-1": 1056, "symmetry": "Ag", "relative_intensity": null, "raman_active": true, "kinetic_energy": "O 75%, V 25%", "motion": "stretches V–O"}, {"frequency_cm-1": 1056, "symmetry": "Bg", "relative_intensity": null, "raman_active": true, "kinetic_energy": "O 75%, V 25%", "motion": "stretches V–O"}]}, "ground_state": {"method": "r²SCAN", "program": "dft", "energy_above_hull_meV_per_atom": 7, "magnetic_order": "none"}, "notes_on_the_results": {"notes": ["The Born charges, as means over directions and each element's atoms, are 4.48 for Sc, 3.71 for V, 2.98 for Se and −1.77 for O. A line's dipole needn't follow from the mean Born charges, since their principal values run from 2.76 to 4.57 for V, from 1.64 to 4.14 for Se and from −4.09 to −0.38 for O.", "The remaining notes are on the crystal's structure and ground state.", "The crystal lies 7 meV per atom above another structure of this formula, a measured one (COD 4336278) in space group P2_1/c too but with its atoms arranged differently."]}, "run_times": {"this_property": ["r²SCAN DFPT Γ-point phonons, permittivity and Born charges with their ground state (48 atoms, 24 k-points, further k-points of its own for the field's response): 5.2 min on 16 vCPUs (AMD EPYC)."]}}